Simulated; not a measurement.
{"formula": "InP", "space_group": "F-43m", "property": "a dopant's or impurity's charge states, levels and formation energy", "of": {"defect": "Pd on In's site"}, "series": ["Guests on In's site in InP (F-43m)", "Pd on In's site in different crystals"], "results": {"r²SCAN+rVV10": {"method": {"name": "r²SCAN+rVV10 supercell at one k-point, searched from several starting structures in PBEsol, with more supplied afterwards, corrected for its size, and set against HSE06's band edges, with the energies of the states that are stable or nearly so from a larger supercell of 128 atoms at four k-points", "program": "VASP 6.6.1 for the supercells and the alignment of the band edges, and our DFT code for the host's permittivities, gap in HSE06 and competing phases, with our own scripts for the search, the relaxations and the size correction", "known_error": "As it's run here, against 33 measured levels of 4d and 5d metals on a site (21 in Si or Ge), this method was 0.18 eV off on average, or 14% of the gap (35% at worst), and mostly too high, where guessing mid-gap is 26% off. Any that it didn't find in the gap (5) count as at its edge. That passed our mark. The tests of the method as it's run here weren't blind: the calculation, and our rules for which values count, were refined after results on those cases had been seen, though nothing was fitted to them. Formation energies were checked only for 8 interstitial 3d metals in Si, and were 0.43 eV (16%) from measured ones on average, and mostly too low.", "formation_energies": "They are VASP's, all raised by 0.02 eV, which is our DFT code's difference from it on single points at a charge of 0, each with its own elements. That is because VASP's PAW files here are lighter."}, "values": {"host_band_gap_in_HSE06_eV": 1.42, "stable_charges": [1, 0, -1, -2], "transition_levels": [{"charges": "+1/0", "above_valence_band_eV": 0.35, "below_conduction_band_eV": 1.07}, {"charges": "0/-1", "above_valence_band_eV": 0.71, "below_conduction_band_eV": 0.7}, {"charges": "-1/-2", "above_valence_band_eV": 1.28, "below_conduction_band_eV": 0.13}], "formation_energy_with_fermi_level_at_valence_band_top_eV": {"+1": 2.26, "0": 2.6, "-1": 3.32, "-2": 4.6, "-3": 6.49}, "formation_energy_with_fermi_level_in_mid_gap_eV": 2.6, "growth_for_these_energies": {"favours_the_defect": "most", "chemical_potentials_from_elements_at_0_K_eV": {"Pd": -0.83, "In": -0.38}, "in_equilibrium_with": ["solid PdP₂ from the Materials Project", "solid Pd₂In₃ from the Materials Project"]}, "unpaired_electrons": {"+1": null, "0": 1, "-1": null, "-2": 1}, "capture_of_a_carrier": {"check_of_the_relaxation_energy": {"method": "r²SCAN+rVV10 in VASP, on its own structures, corrected for each cell's size", "in_the_first_supercell_at_one_k_point_eV": 0.08, "in_128_atoms_with_four_k_points_eV": 0.08, "note": "With those four the defect's level is a partly filled band, which can hide a real Jahn–Teller distortion, so that cell's value may itself be too low."}, "charge_before": -1, "captures": "hole", "zero_phonon_line_eV": 0.71, "relaxation_energy_eV": 0.08, "mean_phonon_energy_meV": null, "huang_rhys_factor": null, "classical_barrier_to_nonradiative_capture_eV": null, "emission_peak_if_radiative_eV": 0.64, "emission_width_at_300_K_eV": 0.15}}, "bader_charges": {"method": "Bader's partition of r²SCAN+rVV10's density in our DFT code, on VASP's structures and spins, in units of e. They are usually much smaller than formal charges.", "by_the_cell's_charge": {"+1": {"guest": 0.01, "atom_that_it_replaces": 0.97, "nearest_neighbours": [{"element": "P", "count": 4, "mean_charge": -0.66, "in_the_perfect_crystal": -0.97}]}, "0": {"guest": -0.01, "atom_that_it_replaces": 0.97, "nearest_neighbours": [{"element": "P", "count": 4, "mean_charge": -0.71, "in_the_perfect_crystal": -0.97}]}, "−1": {"guest": -0.01, "atom_that_it_replaces": 0.97, "nearest_neighbours": [{"element": "P", "count": 4, "mean_charge": -0.76, "in_the_perfect_crystal": -0.97}]}, "−2": {"guest": -0.1, "atom_that_it_replaces": 0.97, "nearest_neighbours": [{"element": "P", "count": 4, "mean_charge": -0.78, "in_the_perfect_crystal": -0.97}]}}}, "second_code": {"method": "Our DFT code repeated the stable states in r²SCAN+rVV10 as single points on VASP's structures and spins, with its own PAW files and its own energies of the elements. It then searched each for a lower electronic state, with the spin free and the atoms held. The structures, the band edges, any change in a larger supercell and any hydrogen-like estimate are taken from the first calculation, so those aren't checked.", "levels_above_valence_band": {"(+1/0)": {"VASP_eV": 0.35, "dft_eV": 0.35, "difference_as_percent_of_the_gap": 0.0}, "(0/−1)": {"VASP_eV": 0.71, "dft_eV": 0.71, "difference_as_percent_of_the_gap": -0.1}, "(−1/−2)": {"VASP_eV": 1.28, "dft_eV": 1.27, "difference_as_percent_of_the_gap": -0.8}}, "formation_energy_from_the_elements_in_mid_gap": {"VASP_eV": 2.14, "dft_eV": 2.16, "difference_as_percent": 0.9}, "search_by_charge": {"+1": "It found no state more than 0.05 eV lower.", "0": "It found no state more than 0.05 eV lower.", "−1": "It found no state more than 0.05 eV lower.", "−2": "It found no state more than 0.05 eV lower."}}, "g0w0": {"method": "Our DFT code ran G₀W₀ from r²SCAN, without spin–orbit coupling, on the host's own cell, with a k-mesh of 4×4×4, and on the defect's closed shells, with the supercell's 54 sites and one k-point. A closed shell's quasiparticle gives the level with the atoms held, and our own code corrects that for the cell's size, taking its charge as a point. VASP's energy of the relaxation that follows is added where an electron leaves, and subtracted where one arrives. A level that takes several electrons at once is the mean of its steps. These levels weren't converged in the cell's size or checked against measurements, and a d or f level can depend strongly on the functional from which G₀W₀ starts.", "host's_gap_eV": 1.41, "levels": {"(+1/0)": {"r²SCAN+rVV10's_level_as_percent_of_HSE06's_gap": 25, "G₀W₀'s_level_above_its_valence_band_eV": 0.34, "as_percent_of_its_gap": 24, "steps": [{"from_charge": 1, "to_charge": 0, "G₀W₀'s_level_with_the_atoms_held_eV": 0.54, "r²SCAN+rVV10's_relaxation_energy_eV": 0.18, "change_in_a_larger_supercell_eV": -0.02}]}}}}, "HSE06": {"method": {"name": "HSE06 supercell at one k-point, with the atoms relaxed from where r²SCAN+rVV10 left them after a search in PBEsol, and from the structures that were supplied afterwards, and corrected for its size, with r²SCAN+rVV10's changes of energy in a larger supercell of 128 atoms at four k-points", "program": "Our DFT code, after the semilocal runs in VASP 6.6.1, with our own scripts for the search, the relaxations and the size correction", "known_error": "As it's run here, against 33 measured levels of 4d and 5d metals on a site (21 in Si or Ge), this method was 0.12 eV off on average, or 10% of the gap (32% at worst), and mostly too high, where guessing mid-gap is 26% off. Any that it didn't find in the gap (6) count as at its edge. That passed our mark. The tests of the method as it's run here weren't blind: the calculation, and our rules for which values count, were refined after results on those cases had been seen, though nothing was fitted to them."}, "values": {"host_band_gap_eV": 1.41, "stable_charges": [1, 0, -1, -2], "transition_levels": [{"charges": "+1/0", "above_valence_band_eV": 0.1, "below_conduction_band_eV": 1.32}, {"charges": "0/-1", "above_valence_band_eV": 0.69, "below_conduction_band_eV": 0.72}, {"charges": "-1/-2", "above_valence_band_eV": 1.25, "below_conduction_band_eV": 0.17}], "capture_of_a_carrier": {"charge_before": 0, "captures": "electron", "zero_phonon_line_eV": 0.72, "relaxation_energy_eV": 0.19, "mean_phonon_energy_meV": 24, "huang_rhys_factor": 8.1, "classical_barrier_to_nonradiative_capture_eV": 0.37, "emission_peak_if_radiative_eV": 0.53, "emission_width_at_300_K_eV": 0.24}}}, "DD-RSH-CAM": {"method": {"name": "DD-RSH-CAM supercell at one k-point, with the atoms relaxed from where r²SCAN+rVV10 left them after a search in PBEsol, and from the structures that were supplied afterwards, and corrected for its size, with r²SCAN+rVV10's changes of energy in a larger supercell of 128 atoms at four k-points", "program": "Our DFT code, after the semilocal runs in VASP 6.6.1, with our own scripts for the search, the relaxations and the size correction", "known_error": "As it's run here, against 31 measured levels of 4d and 5d metals on a site (21 in Si or Ge), this method was 0.17 eV off on average, or 13% of the gap (32% at worst), and mostly too high, where guessing mid-gap is 25% off. Any that it didn't find in the gap (6) count as at its edge. That passed our mark. It gave no value for 2 more. The tests of the method as it's run here weren't blind: the calculation, and our rules for which values count, were refined after results on those cases had been seen, though nothing was fitted to them."}, "values": {"host_band_gap_eV": 1.45, "stable_charges": [1, 0, -1, -2], "transition_levels": [{"charges": "+1/0", "above_valence_band_eV": 0.11, "below_conduction_band_eV": 1.34}, {"charges": "0/-1", "above_valence_band_eV": 0.73, "below_conduction_band_eV": 0.72}, {"charges": "-1/-2", "above_valence_band_eV": 1.32, "below_conduction_band_eV": 0.13}], "capture_of_a_carrier": {"charge_before": -1, "captures": "hole", "zero_phonon_line_eV": 0.73, "relaxation_energy_eV": 0.22, "mean_phonon_energy_meV": 24, "huang_rhys_factor": 9.3, "classical_barrier_to_nonradiative_capture_eV": 0.29, "emission_peak_if_radiative_eV": 0.51, "emission_width_at_300_K_eV": 0.26}}}}, "agreement": "The functionals r²SCAN+rVV10, HSE06 and DD-RSH-CAM agree that this defect can turn positive (a donor level) or negative (an acceptor level), and that it is stable at a charge of +1, 0, −1 and −2. A level counts here however deep it is, and needn't dope the crystal. Of the levels that can be compared, (+1/0) differs most: r²SCAN+rVV10, HSE06 and DD-RSH-CAM put it 25%, 7% and 8% of the way up their gaps, and differ by 18% of the gap. These results aren't independent: they share the structures that were supplied, the hybrids otherwise start from r²SCAN+rVV10's structures and spins, or from each other's, and try no other charge, and r²SCAN+rVV10 takes HSE06's band edges. At a charge of 0 their spins differ, with a net moment of 1 μB in r²SCAN+rVV10, 3 μB in HSE06 and 3 μB in DD-RSH-CAM.", "formation_energy_from_the_elements_in_mid_gap": {"about": "The guest comes from its element at 0 K, and any atom that it replaces returns to its own, so no compound limits their chemical potentials. The Fermi level is in the middle of HSE06's gap, and each method has its own lowest charge there. The elements have r²SCAN's structures and magnetic orders in each method, but for weak moments and moves worth under 0.05 eV, and any change that r²SCAN found in a larger supercell is added in each, unless the notes on HSE06 say otherwise. Unless it's noted otherwise, the r²SCAN and rev-vdW-DF2 values are VASP's, shifted by our DFT code's difference from it on single points in r²SCAN. The HSE06 value comes from the same code and supercells as its levels, with no dispersion forces. The rev-vdW-DF2 value comes from single points in VASP on r²SCAN's structures and spins, at each charge within 0.5 eV of the lowest in r²SCAN. HSE06's and rev-vdW-DF2's formation energies haven't been checked against measurements. The charge in mid-gap is 0 in r²SCAN+rVV10, −1 in HSE06, 0 in rev-vdW-DF2. HSE06's value rests on elemental Pd, and a hybrid is poorly suited to a metal with partly filled d bands.", "r²SCAN+rVV10": {"program": "VASP, shifted towards our DFT code", "charge": 0, "energy_eV": 2.16}, "HSE06": {"program": "our DFT code", "charge": -1, "energy_eV": 1.94, "by_charge_with_fermi_level_at_valence_band_top_eV": {"+1": 1.86, "0": 1.96, "−1": 2.65, "−2": 3.9}}, "rev-vdW-DF2": {"program": "VASP, shifted towards our DFT code", "charge": 0, "energy_eV": 1.58}, "agreement": {"on_the_sign": "they agree", "spread_eV": 0.58, "spread_as_percent_of_the_mean_size": 31}}, "explaining_quantities": {"about": "These are for the first supercell, and the charges that came out stable, except those whose energy is only an estimate. Each functional relaxes from the last one's structure, and stops once it's predicted to gain under 8 meV more (16 in r²SCAN, after its first step), so distances may be a few hundredths of an Å off its own minimum, or still the last one's. One k-point can split bonds that should be equal, by as much as 6% for a soft centre in a narrow gap, and so a splitting of that size doesn't show a real distortion. A guest's move off its site may be false too. Orbitals are Kohn–Sham ones at the supercell's one k-point, which misses the band edges, and count from that functional's own valence-band top with no correction for the cell's charge, so they aren't transition levels. The nearest atoms needn't all be bonded.", "host_band_edges_on_r²SCAN+rVV10's_structure_with_the_mean_potentials_aligned": {"r²SCAN+rVV10": {"valence_band_top_eV": 0.0, "conduction_band_bottom_eV": 1.06}, "HSE06": {"valence_band_top_eV": -0.24, "conduction_band_bottom_eV": 1.18}}, "host_static_permittivity_in_r²SCAN_principal_values": [12.5, 12.5, 12.5], "r²SCAN+rVV10": {"moments_and_shares": "within VASP's atomic spheres", "nearest_atoms_of_the_replaced_atom_Å": {"P": [2.54, 2.55, 2.55, 2.55]}, "by_charge": {"+1": {"is_settled": false, "nearest_atoms_Å": {"P": [2.33, 2.34, 2.37, 2.37]}, "guest_off_its_site_Å": 0.15, "largest_move_of_a_host_atom_Å": 0.27, "the_cell's_moment_μB": 0, "highest_filled_orbital": {"eV": -0.27, "percent_on_the_guest": 27}, "lowest_empty_orbital": {"eV": 0.35, "percent_on_the_guest": 38}}, "0": {"nearest_atoms_Å": {"P": [2.36, 2.36, 2.36, 2.36]}, "guest_off_its_site_Å": 0.07, "largest_move_of_a_host_atom_Å": 0.24, "the_cell's_moment_μB": 1, "moment_on_the_guest_μB": 0.32, "highest_filled_orbital": {"eV": 0.17, "percent_on_the_guest": 36}, "lowest_empty_orbital": {"eV": 0.48, "percent_on_the_guest": 32}}, "-1": {"is_settled": false, "nearest_atoms_Å": {"P": [2.35, 2.36, 2.39, 2.39]}, "guest_off_its_site_Å": 0.08, "largest_move_of_a_host_atom_Å": 0.21, "the_cell's_moment_μB": 2, "moment_on_the_guest_μB": 0.62, "highest_filled_orbital": {"eV": 0.38, "percent_on_the_guest": 30}, "lowest_empty_orbital": {"eV": 0.76, "percent_on_the_guest": 46}}, "-2": {"nearest_atoms_Å": {"P": [2.35, 2.35, 2.35, 2.36]}, "guest_off_its_site_Å": 0.01, "largest_move_of_a_host_atom_Å": 0.21, "the_cell's_moment_μB": 1, "moment_on_the_guest_μB": 0.34, "highest_filled_orbital": {"eV": 0.67, "percent_on_the_guest": 48}, "lowest_empty_orbital": {"eV": 1.17, "percent_on_the_guest": 48}}}}, "HSE06": {"moments_and_shares": "Hirshfeld's and Voronoi's, in our DFT code", "nearest_atoms_of_the_replaced_atom_Å": {"P": [2.54, 2.55, 2.55, 2.55]}, "by_charge": {"+1": {"nearest_atoms_Å": {"P": [2.33, 2.35, 2.38, 2.38]}, "guest_off_its_site_Å": 0.18, "largest_move_of_a_host_atom_Å": 0.28, "the_cell's_moment_μB": 0, "highest_filled_orbital": {"eV": -0.31, "percent_on_the_guest": 5}, "lowest_empty_orbital": {"eV": 0.67, "percent_on_the_guest": 20}}, "0": {"nearest_atoms_Å": {"P": [2.4, 2.4, 2.41, 2.41]}, "guest_off_its_site_Å": 0.04, "largest_move_of_a_host_atom_Å": 0.17, "the_cell's_moment_μB": 3, "moment_on_the_guest_μB": 0.95, "highest_filled_orbital": {"eV": 0.11, "percent_on_the_guest": 11}, "lowest_empty_orbital": {"eV": 0.74, "percent_on_the_guest": 31}}, "-1": {"nearest_atoms_Å": {"P": [2.37, 2.38, 2.4, 2.41]}, "guest_off_its_site_Å": 0.1, "largest_move_of_a_host_atom_Å": 0.2, "the_cell's_moment_μB": 2, "moment_on_the_guest_μB": 0.73, "highest_filled_orbital": {"eV": 0.26, "percent_on_the_guest": 15}, "lowest_empty_orbital": {"eV": 1.24, "percent_on_the_guest": 33}}, "-2": {"nearest_atoms_Å": {"P": [2.36, 2.36, 2.38, 2.38]}, "guest_off_its_site_Å": 0.01, "largest_move_of_a_host_atom_Å": 0.2, "the_cell's_moment_μB": 1, "moment_on_the_guest_μB": 0.42, "highest_filled_orbital": {"eV": 0.58, "percent_on_the_guest": 29}, "lowest_empty_orbital": {"eV": 1.73, "percent_on_the_guest": 37}}}}, "DD-RSH-CAM": {"moments_and_shares": "Hirshfeld's and Voronoi's, in our DFT code", "nearest_atoms_of_the_replaced_atom_Å": {"P": [2.54, 2.55, 2.55, 2.55]}, "by_charge": {"+1": {"nearest_atoms_Å": {"P": [2.33, 2.34, 2.38, 2.38]}, "guest_off_its_site_Å": 0.18, "largest_move_of_a_host_atom_Å": 0.29, "the_cell's_moment_μB": 0, "highest_filled_orbital": {"eV": -0.31, "percent_on_the_guest": 5}, "lowest_empty_orbital": {"eV": 0.8, "percent_on_the_guest": 19}}, "0": {"nearest_atoms_Å": {"P": [2.4, 2.4, 2.41, 2.41]}, "guest_off_its_site_Å": 0.04, "largest_move_of_a_host_atom_Å": 0.18, "the_cell's_moment_μB": 3, "moment_on_the_guest_μB": 0.99, "highest_filled_orbital": {"eV": 0.07, "percent_on_the_guest": 8}, "lowest_empty_orbital": {"eV": 0.92, "percent_on_the_guest": 32}}, "-1": {"nearest_atoms_Å": {"P": [2.37, 2.38, 2.4, 2.4]}, "guest_off_its_site_Å": 0.1, "largest_move_of_a_host_atom_Å": 0.21, "the_cell's_moment_μB": 2, "moment_on_the_guest_μB": 0.8, "highest_filled_orbital": {"eV": 0.2, "percent_on_the_guest": 11}, "lowest_empty_orbital": {"eV": 1.45, "percent_on_the_guest": 34}}, "-2": {"nearest_atoms_Å": {"P": [2.36, 2.36, 2.38, 2.38]}, "guest_off_its_site_Å": 0.01, "largest_move_of_a_host_atom_Å": 0.2, "the_cell's_moment_μB": 1, "moment_on_the_guest_μB": 0.48, "highest_filled_orbital": {"eV": 0.52, "percent_on_the_guest": 26}, "lowest_empty_orbital": {"eV": 2.0, "percent_on_the_guest": 38}}}}}, "structure": {"host": {"relaxed_in": "r²SCAN+rVV10", "relaxed_by": "our DFT code", "cell": {"a": 5.886}, "sites": [["In", "4a", 0, 0, 0], ["P", "4c", 0.25, 0.25, 0.25]], "starting_structure": "a measured one from the Crystallography Open Database"}, "defect_in_r²SCAN+rVV10": {"supercell_vectors_Å": [[-8.829, 0.0, 8.829], [0.0, 8.829, 8.829], [-8.829, 8.829, 0.0]], "the_16_nearest_atoms_from_the_guest_by_charge_Å": {"+1, not settled": [["P", 1.46, 1.07, 1.47], ["P", -1.46, 1.09, -1.47], ["P", 1.34, -1.42, -1.35], ["P", -1.34, -1.42, 1.35], ["In", 2.93, 2.72, 0.02], ["In", 0.02, 2.73, 2.94], ["In", -2.94, 2.73, -0.03], ["In", -0.04, 2.73, -2.95], ["In", -2.94, -0.08, 2.94], ["In", 2.93, -0.07, -2.95], ["In", 2.91, -2.99, 0.01], ["In", -2.92, -2.98, -0.02], ["In", -0.02, -2.98, -2.92], ["In", 0.01, -2.99, 2.92], ["In", -3.0, -0.16, -3.01], ["In", 3.01, -0.18, 3.01]], "0": [["P", 1.41, 1.24, 1.43], ["P", -1.3, -1.44, 1.34], ["P", 1.32, -1.44, -1.32], ["P", -1.4, 1.25, -1.43], ["In", 2.91, 2.84, 0.03], ["In", -2.91, 2.85, -0.05], ["In", 0.04, 2.85, 2.92], ["In", -2.88, -0.03, 2.89], ["In", 2.88, -0.03, -2.9], ["In", -0.05, 2.85, -2.93], ["In", -2.9, -2.95, -0.01], ["In", 2.91, -2.96, 0.01], ["In", -0.01, -2.96, -2.92], ["In", 0.01, -2.97, 2.92], ["In", -2.94, -0.03, -2.96], ["In", 2.95, -0.04, 2.96]], "-1, not settled": [["P", 1.42, 1.23, 1.42], ["P", -1.42, 1.24, -1.42], ["P", -1.35, -1.41, 1.37], ["P", 1.36, -1.41, -1.36], ["In", 2.91, 2.8, 0.04], ["In", 0.04, 2.8, 2.91], ["In", -2.91, 2.8, -0.05], ["In", -0.06, 2.81, -2.92], ["In", -2.91, -0.07, 2.91], ["In", 2.91, -0.07, -2.92], ["In", -2.9, -2.95, 0.02], ["In", 0.02, -2.95, -2.91], ["In", 2.9, -2.95, -0.02], ["In", -0.03, -2.96, 2.91], ["In", -2.95, -0.04, -2.95], ["In", 2.95, -0.06, 2.95]], "-2": [["P", 1.31, -1.41, -1.35], ["P", -1.33, -1.41, 1.33], ["P", -1.36, 1.36, -1.36], ["P", 1.34, 1.38, 1.36], ["In", 2.84, -0.03, -2.87], ["In", -2.87, -0.03, 2.86], ["In", 2.87, 0.08, 2.88], ["In", -2.89, 0.08, -2.89], ["In", 2.88, -2.91, -0.05], ["In", 2.87, 2.92, 0.06], ["In", -0.05, -2.92, 2.89], ["In", -2.89, 2.92, -0.08], ["In", -2.9, -2.91, 0.03], ["In", -0.08, 2.92, -2.89], ["In", 0.06, 2.93, 2.89], ["In", 0.02, -2.92, -2.91]]}}}, "notes": {"on all the methods": ["Charges from +1 to −3 were calculated, in a supercell of 54 atoms whose images lie 12.5 Å apart. There, at one mean-value k-point, away from Γ, VASP relaxed 47 defect structures with PBEsol, and then, with r²SCAN+rVV10, the best at each charge that the defect held. A relaxation stops, often at its first step in the second functional, once it is predicted to gain under 4 meV more in the first or 8 meV in the second (16 after its first step), and that gain is counted. One that runs out of steps may have up to 50 meV left. The size correction (after Kumagai and Oba) uses a static permittivity of 12.5. Of the structures in PBEsol, 28 began from random distortions, at charges of +1, 0, −1, −2 and −3. Where PBEsol left other forms near the best there, the lowest few were relaxed in r²SCAN+rVV10 too. That stage found no clearly lower state that is counted. After all that, one more structure was supplied, since other runs of ours suggested a lower state or a further stable charge. At 0 there was one from a separate search of ours for the same defect, in r²SCAN and HSE06, whose moves of the atoms were copied from a wider supercell. That one was relaxed in r²SCAN+rVV10 in the first supercell and, if it was sound there, in the larger one, which decides. At 0 it gave no clearly lower state that is counted in r²SCAN+rVV10.", "Only the nearest neighbours are listed, so longer bonds may be left out.", "Every value leaves out spin–orbit coupling, which in r²SCAN+rVV10 narrows the host's gap by 0.03 eV (3%).", "The host was relaxed with its symmetry kept. On a coarser k-mesh that both codes took, VASP's gap with the supercell's PAW files differs from our DFT code's in HSE06 by −0.004 eV (−0.2%), and in DD-RSH-CAM by −0.016 eV (−1.1%).", "DD-RSH-CAM's share of exact exchange comes from the electronic permittivity in r²SCAN, and wasn't made self-consistent. Fitted to the screening in the random-phase approximation on r²SCAN's bands, its inverse range is 1.20 Å⁻¹.", "The search can still miss a lower structure. In 91 settled defects of a random sample, twelve further random starting structures at each charge that they held lowered the least energy at some Fermi level by over 0.1 eV in 11, in r²SCAN's first supercell. The median of those falls was 0.4 eV (17% of the gap), and the largest 1.9 eV. Counting unstable charges too, 27 of 424 states fell by over 0.1 eV. This record's values include no such further random structures.", "To scale any error here, 0.1 eV is 7.1% of this crystal's gap in HSE06. The tests and other runs of ours that the methods' notes cite mostly used earlier builds of the programs."], "on r²SCAN+rVV10": ["Aligned by the mean electrostatic potential, HSE06's valence-band top lies 0.24 eV below r²SCAN+rVV10's, and its conduction-band bottom 0.12 eV above r²SCAN+rVV10's, whose gap is 1.06 eV with the supercell's settings. Unless it is said below, a deep level stays put while those edges move, so its depth changes by that edge's shift.", "With r²SCAN+rVV10, VASP also relaxed the states that are stable or nearly so in a larger supercell, of 128 atoms whose images lie 16.6 Å apart, and corrected them likewise. That changed their energies by +0.21 eV at +1, +0.19 eV at 0, +0.16 eV at −1 and +0.17 eV at −2. In that cell they and the perfect crystal were last relaxed with four k-points in place of one, which by itself changed their energies by up to 0.10 eV. The results include those changes, while the structures and the relaxation that follows a capture are the first cell's. Any other charge takes the change of the nearest one that was repeated. Counting from the valence-band top, the first cell alone gave (+1/0) at 0.37 eV; (0/−1) at 0.74 eV; (−1/−2) at 1.27 eV. A still larger cell might move the formation energy by up to as much again, either way.", "At a charge of −1, with two unpaired electrons and 47% of the atoms' spin on one Pd, it has 4 P at 2.35 to 2.39 Å, where In had 4 P at 2.55 Å. At a charge of −2, with one unpaired electron and 49% of the atoms' spin on one Pd, it has 4 P at 2.35 Å, where In had 4 P at 2.55 Å. At a charge of 0, with one unpaired electron and 46% of the atoms' spin on one Pd, it has 4 P at 2.36 Å, where In had 4 P at 2.55 Å. At a charge of +1, it has 4 P at 2.33 to 2.37 Å, where In had 4 P at 2.55 Å.", "At a charge of −1 the defect can capture a hole from the valence-band top, which frees 0.71 eV. The atoms then move, by 1.6 amu^½ Å in mass-weighted distance, and give 0.08 eV to phonons, so the emission peaks at 0.64 eV. Of that relaxation, 0.03 eV is the correction for the cell's size, mostly for the ions' polarisation beyond it. The motion and its forces are only those within the cell. They relax too little within the cell for the phonons' energy to be told from noise, but by a classical estimate the band is 0.15 eV wide at half its height at 300 K. As it came, that energy is 26 meV, for a Huang–Rhys factor of 2.9, which is only for information. The two states' parabolas cross 1.4 eV up, which is the classical barrier to capture without light. Any error in HSE06's gap passes into these energies. This isn't the light of a transition within Pd's own d or f shells, which wasn't calculated. With so little relaxation the barrier can't be told from noise either. In our tests of an earlier version of this method in GaN, emission peaks were 0.15 to 0.9 eV too low, or 4 to 26% of its gap.", "Where Pd has a partly filled d or f shell, its levels are less sure, since r²SCAN misplaces such a shell. The spin isn't settled, since in the first supercell, with two unpaired electrons the charge of +1 lies only about 0.13 eV higher than with none; and with no unpaired electrons the charge of −1 lies only about 0.04 eV higher than with two. That near the conduction-band bottom, and at so high a charge, (−1/−2) may not lie in the gap at all, given the error of the correction for the cell's size.", "The chemical potentials rest on energies at 0 K in r²SCAN+rVV10, by our DFT code, of the elements, the host and any competing phases, each relaxed within its symmetry and searched for lower magnetic states in small cells. Those phases were picked from lists of known and predicted crystals by earlier calculations and learned potentials' estimates, so one may have been missed. Unmeasured cells that seem to be only the host with a little of the guest weren't counted."], "on HSE06": ["Our DFT code then relaxed the perfect cell and nine of the defect's structures in HSE06, on the same lattice but without dispersion forces. The perfect cell's atoms hardly moved. The valence-band top is the perfect cell's highest level, moved by HSE06's step from its k-point to the true top, and the gap of 1.4 eV is HSE06's by our DFT code.", "At each structure's end our DFT code searched for a lower electronic state, with the net spin free. The atoms were held in that search, so it can miss a state that is lower only once they have moved. For the states that count it found none more than 0.03 eV lower.", "Last, this hybrid relaxed the defect straight from each supplied structure. At 0 that gave the state that counts, whose gain on relaxing is from there.", "With r²SCAN+rVV10, VASP also relaxed the states that are stable or nearly so in a larger supercell, of 128 atoms whose images lie 16.6 Å apart, and corrected them likewise. That changed their energies by +0.21 eV at +1, +0.19 eV at 0, +0.16 eV at −1 and +0.17 eV at −2. In that cell they and the perfect crystal were last relaxed with four k-points in place of one, which by itself changed their energies by up to 0.10 eV. HSE06 wasn't run in that cell, and its energies at those charges are given the same changes. Any other charge takes the change of the nearest one that was repeated. But the hybrid's state takes −0.03 eV at 0 instead, which is r²SCAN+rVV10's change for another of its structures or spins.", "As the Fermi level rises through the gap, the defect's charge goes from +1 to 0, then −1, then −2. (+1/0) lies 0.10 eV above the valence-band top and 1.32 eV below the conduction-band bottom. (0/−1) lies 0.69 eV above the valence-band top and 0.72 eV below the conduction-band bottom. (−1/−2) lies 1.25 eV above the valence-band top and 0.17 eV below the conduction-band bottom.", "Counting from the valence-band top, the study from r²SCAN+rVV10's energies, in the same gap, has (+1/0) at 0.35 eV; (0/−1) at 0.71 eV; (−1/−2) at 1.28 eV.", "At a charge of −1, with two unpaired electrons and 37% of the atoms' spin on one Pd, it has 4 P at 2.37 to 2.41 Å, where In had 4 P at 2.55 Å. At a charge of 0, with three unpaired electrons and 32% of the atoms' spin on one Pd, it has 4 P at 2.41 Å, where In had 4 P at 2.55 Å. At a charge of −2, with one unpaired electron and 42% of the atoms' spin on one Pd, it has 4 P at 2.37 Å, where In had 4 P at 2.55 Å. At a charge of +1, it has 4 P at 2.33 to 2.38 Å, where In had 4 P at 2.55 Å.", "The defect's own relaxation in HSE06 gained 0.01 eV at +1, 0.01 eV at 0, 0.02 eV at −1, 0.02 eV at −2 and 0.01 eV at −3.", "At a charge of 0 the defect can capture an electron from the conduction-band bottom, which frees 0.72 eV. The atoms then move, by 2.4 amu^½ Å in mass-weighted distance, and give 0.19 eV to phonons, so the emission peaks at 0.53 eV. Of that relaxation, 0.04 eV is the correction for the cell's size, mostly for the ions' polarisation beyond it. The motion and its forces are only those within the cell. By the forces that set off that motion, the phonons' mean energy is 24 meV, and so the Huang–Rhys factor is 8.1. That makes the band 0.16 eV wide at half its height in the cold, and 0.24 eV at 300 K. The two states' parabolas cross 0.37 eV up, which is the classical barrier to capture without light. Any error in HSE06's gap passes into these energies. Stiff modes rule the phonons' mean energy, so the Huang–Rhys factor is a lower bound. This isn't the light of a transition within Pd's own d or f shells, which wasn't calculated. This hybrid's light, as it's calculated here, wasn't checked against measurement. This capture's relaxation rests on one k-point in the first supercell, and has no usable check on more. ", "Where Pd has a partly filled d or f shell, its levels are less sure, since its starting structures and spins come mostly from semilocal functionals, and a hybrid too can misplace such a shell. That near the conduction-band bottom, and at so high a charge, (−1/−2) may not lie in the gap at all, given the error of the correction for the cell's size.", "The level (+1/0) lies so near the valence-band top that the charge +1 may not be stable.", "The search can miss holes that are trapped on separate anions, and the hybrid was given a further start for them only where its notes say so, on one choice of atoms. So a state with several holes may lie lower than any here, by some tenths of an eV or more, which would move or add levels on the valence band's side."], "on DD-RSH-CAM": ["Our DFT code then relaxed the perfect cell and nine of the defect's structures in DD-RSH-CAM, on the same lattice but without dispersion forces. The perfect cell's atoms hardly moved. The valence-band top is the perfect cell's highest level, moved by DD-RSH-CAM's step from its k-point to the true top, and the gap of 1.5 eV is DD-RSH-CAM's by our DFT code. DD-RSH-CAM's share of exact exchange falls from 100% at short range to 10% at long range, which is the inverse of the crystal's electronic permittivity, and is half way between at 0.4 Å.", "At each structure's end our DFT code searched for a lower electronic state, with the net spin free. The atoms were held in that search, so it can miss a state that is lower only once they have moved. For the states that count it found none more than 0.03 eV lower.", "Last, this hybrid relaxed the defect straight from each supplied structure. At 0 that gave the state that counts, whose gain on relaxing is from there.", "With r²SCAN+rVV10, VASP also relaxed the states that are stable or nearly so in a larger supercell, of 128 atoms whose images lie 16.6 Å apart, and corrected them likewise. That changed their energies by +0.21 eV at +1, +0.19 eV at 0, +0.16 eV at −1 and +0.17 eV at −2. In that cell they and the perfect crystal were last relaxed with four k-points in place of one, which by itself changed their energies by up to 0.10 eV. DD-RSH-CAM wasn't run in that cell, and its energies at those charges are given the same changes. Any other charge takes the change of the nearest one that was repeated. But the hybrid's state takes −0.03 eV at 0 instead, which is r²SCAN+rVV10's change for another of its structures or spins.", "As the Fermi level rises through the gap, the defect's charge goes from +1 to 0, then −1, then −2. (+1/0) lies 0.11 eV above the valence-band top and 1.34 eV below the conduction-band bottom. (0/−1) lies 0.73 eV above the valence-band top and 0.72 eV below the conduction-band bottom. (−1/−2) lies 1.32 eV above the valence-band top and 0.13 eV below the conduction-band bottom.", "Counting from the valence-band top, the study from r²SCAN+rVV10's energies, in HSE06's gap of 1.4 eV, has (+1/0) at 0.35 eV; (0/−1) at 0.71 eV; (−1/−2) at 1.28 eV. That puts (+1/0) 1.07 eV, (0/−1) 0.70 eV and (−1/−2) 0.13 eV below HSE06's conduction-band bottom.", "At a charge of −1, with two unpaired electrons and 40% of the atoms' spin on one Pd, it has 4 P at 2.37 to 2.40 Å, where In had 4 P at 2.55 Å. At a charge of 0, with three unpaired electrons and 33% of the atoms' spin on one Pd, it has 4 P at 2.41 Å, where In had 4 P at 2.55 Å. At a charge of −2, with one unpaired electron and 48% of the atoms' spin on one Pd, it has 4 P at 2.37 Å, where In had 4 P at 2.55 Å. At a charge of +1, it has 4 P at 2.33 to 2.38 Å, where In had 4 P at 2.55 Å.", "The defect's own relaxation in DD-RSH-CAM gained 0.01 eV at +1, 0.01 eV at 0, 0.02 eV at −1, 0.02 eV at −2 and 0.01 eV at −3.", "At a charge of −1 the defect can capture a hole from the valence-band top, which frees 0.73 eV. The atoms then move, by 3.1 amu^½ Å in mass-weighted distance, and give 0.22 eV to phonons, so the emission peaks at 0.51 eV. Of that relaxation, 0.04 eV is the correction for the cell's size, mostly for the ions' polarisation beyond it. The motion and its forces are only those within the cell. By the forces that set off that motion, the phonons' mean energy is 24 meV, and so the Huang–Rhys factor is 9.3. That makes the band 0.17 eV wide at half its height in the cold, and 0.26 eV at 300 K. The two states' parabolas cross 0.29 eV up, which is the classical barrier to capture without light. Any error in DD-RSH-CAM's gap passes into these energies. Stiff modes rule the phonons' mean energy, so the Huang–Rhys factor is a lower bound. This isn't the light of a transition within Pd's own d or f shells, which wasn't calculated. This hybrid's light, as it's calculated here, wasn't checked against measurement. This capture's relaxation rests on one k-point in the first supercell, and has no usable check on more. ", "Where Pd has a partly filled d or f shell, its levels are less sure, since its starting structures and spins come mostly from semilocal functionals, and a hybrid too can misplace such a shell. That near the conduction-band bottom, and at so high a charge, (−1/−2) may not lie in the gap at all, given the error of the correction for the cell's size.", "The level (+1/0) lies so near the valence-band top that the charge +1 may not be stable.", "The search can miss holes that are trapped on separate anions, and the hybrid was given a further start for them only where its notes say so, on one choice of atoms. So a state with several holes may lie lower than any here, by some tenths of an eV or more, which would move or add levels on the valence band's side."]}, "run_times": ["HSE06 single point, with a search for lower states, in our DFT code (54 atoms): 14 s on one H200.", "HSE06 relaxation, with a search for lower states, in our DFT code, 9 runs (54 atoms): 15 to 38 s each on one H200.", "HSE06 band edges of the host in our DFT code (2 atoms): 5 s on 16 vCPUs (AMD EPYC).", "DD-RSH-CAM single point, with a search for lower states, in our DFT code (54 atoms): 24 s on one H200.", "DD-RSH-CAM relaxation, with a search for lower states, in our DFT code, 9 runs (54 atoms): 15 to 40 s each on one H200.", "DD-RSH-CAM band edges of the host in our DFT code (2 atoms): 7 s on 16 vCPUs (AMD EPYC).", "HSE06 relaxation, with a search for lower states, in our DFT code, 2 runs (54 atoms): 32 to 37 s each on one H100.", "HSE06 single point, with a search for lower states, in our DFT code (54 atoms): 18 s on one H100.", "DD-RSH-CAM relaxation, with a search for lower states, in our DFT code (54 atoms): 64 s on one H100.", "DD-RSH-CAM single point, with a search for lower states, in our DFT code (54 atoms): 22 s on one H100.", "HSE06 single point of a reference in our DFT code, 2 runs (1 atoms): 12 to 24 s each on 8 vCPUs (AMD EPYC).", "r²SCAN+rVV10 single point, with a search for lower states, in our DFT code, 5 runs (54 atoms): 28 to 88 s each on 8 vCPUs (AMD EPYC).", "r²SCAN+rVV10 single point of a reference in our DFT code, 2 runs (1 atoms): 3 to 4 s each on 8 vCPUs (AMD EPYC, Intel Xeon).", "G₀W₀ of the host in our DFT code (2 atoms): 13 s on 16 vCPUs (AMD EPYC).", "G₀W₀ of a doped supercell in our DFT code (54 atoms): 68 s on 16 vCPUs (AMD EPYC)."]}